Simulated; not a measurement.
{"formula": "Mg2PtIrO8", "space_group": "Cmmm", "property": "relaxed structure and formation energy", "method": {"name": "r²SCAN", "program": "our DFT code", "known_error": "On oxides and halides in our tests, it missed measured formation enthalpies by 0.07 eV per atom and volumes by 1% on average. Its competing phases and elements may have used one too. Put on one zero, their energies agreed within 0.13 meV per atom in nine of ten, but about one magnetic run in fifty ended in another state."}, "notes": ["A learned potential took the relaxation's first steps, and DFT finished it. No distortion of lower symmetry was looked for, except any that an order of spins or orbitals brings, so the crystal may be unstable against one.", "The values with spin–orbit coupling rest on a further run, with no atom moved and the spins started along c. All the others leave it out. In our tests on six compounds, our DFT code and VASP differed by 0.01 eV per atom on average in the coupling's effect on the formation energy.", "The hull is built from a list of measured and predicted phases of these elements, in the same method. Most of those were relaxed by a learned potential and then loosely by DFT, which in a few left the potential's cell as it was.", "In our tests the cohesive energies of 22 transition metals missed by 0.4 eV per atom on average, and a compound carries its elements' errors in proportion.", "The states at the Fermi level are averaged over about 0.1 eV.", "A label such as O1 counts that element's sites, in the structure's order.", "The formation energy is relative to hcp Mg, fcc Pt, fcc Ir and O₂ molecules.", "Our list of phases has no other structure of this formula, so none was compared.", "Without a U, r²SCAN can turn an insulating oxide or halide with moments into a metal.", "r²SCAN can give a metal moments that are too large, or that the real one lacks, and can choose the wrong order."], "caution": "Some of these results are doubtful; see the notes after them.", "values": {"formation_energy_eV_per_atom": -1.334, "energy_above_hull_meV_per_atom": 93, "cohesive_energy_eV_per_atom": 4.58, "band_gap_eV": 0.0, "states_at_fermi_level_per_eV_per_atom": 0.35, "unenhanced_sommerfeld_coefficient_mJ_per_K2_per_mol_of_atoms": 0.83, "density_g_per_cm3": 7.16, "volume_Å3_per_atom": 10.89, "magnetic_order": "antiferromagnetic", "kind_of_order_is_decided_in_this_method": false, "net_moment_μB_per_formula_unit": 0.0, "formation_energy_with_spin_orbit_eV_per_atom": -1.355, "band_gap_with_spin_orbit_eV": 0.0, "states_at_fermi_level_with_spin_orbit_per_eV_per_atom": 0.41, "dimensions_of_bonding": 3, "is_polar": false, "nearest_neighbours_Å": {"Ir–O": 1.83, "Pt–O": 1.9, "Mg–O": 2.02}, "neighbours": {"Mg": "6 O (2 at 2.02, 2 at 2.06 and 2 at 2.09 Å) [MgO₆ octahedron, angles 81 to 98°]", "Pt": "6 O (2 at 1.90 and 4 at 2.00 Å) [PtO₆ octahedron, angles 76 to 104°]", "Ir": "6 O (2 at 1.83 and 4 at 1.95 Å) [IrO₆ octahedron, angles 78 to 102°]", "O1": "1 Pt at 1.90 Å and 2 Mg at 2.02 Å", "O2": "1 Ir at 1.83 Å and 2 Mg at 2.09 Å", "O3": "1 Ir at 1.95 Å, 1 Pt at 2.00 Å and 1 Mg at 2.06 Å"}, "shortest_distances_of_other_pairs_Å": {"Mg–Mg": 3.06, "Pt–Ir": 3.09, "Mg–Pt": 3.56, "Mg–Ir": 3.57}, "lowest_mixture_of_other_formulas": [{"formula": "Mg2PtO4", "space_group": "C2", "share_of_atoms": 0.438, "formation_energy_eV_per_atom": -2.009, "structure_is_by_analogy": true}, {"formula": "MgIr2O6", "space_group": "P4_2/mnm", "share_of_atoms": 0.375, "formation_energy_eV_per_atom": -1.348, "structure_is_by_analogy": true}, {"formula": "O2", "space_group": "C2/m", "share_of_atoms": 0.125, "formation_energy_eV_per_atom": -0.028, "structure_is_from": "the Materials Project"}, {"formula": "PtO2", "space_group": "Pnnm", "share_of_atoms": 0.062, "formation_energy_eV_per_atom": -0.625, "structure_is_from": "the Materials Project"}], "energy_above_that_mixture_meV_per_atom": 93}, "structure": {"cell": {"a": 6.42, "b": 6.58, "c": 6.187}, "sites": [["Mg", "4k", 0, 0, 0.2472], ["Pt", "2b", 0.5, 0, 0], ["Ir", "2c", 0.5, 0, 0.5], ["O", "4g", 0.2047, 0, 0], ["O", "4h", 0.2154, 0, 0.5], ["O", "8n", 0, 0.3136, 0.2547]], "relaxed_in": "r²SCAN", "before_relaxation": {"source": "a calculated one from the Alexandria database", "space_group": "Cmmm", "cell": {"a": 6.496, "b": 6.691, "c": 6.269}, "sites": [["Mg", "4k", 0, 0, 0.2477], ["Pt", "2b", 0.5, 0, 0], ["Ir", "2c", 0.5, 0, 0.5], ["O", "4g", 0.203, 0, 0], ["O", "4h", 0.2138, 0, 0.5], ["O", "8n", 0, 0.3146, 0.2552]]}}, "notes_on_the_results": {"notes": ["Through its 6 O, Mg shares edges with 2 Mg, and corners with 4 Pt and 4 Ir. Through its 6 O, Pt shares edges with 2 Ir, and corners with 8 Mg. Through its 6 O, Ir shares edges with 2 Pt, and corners with 8 Mg.", "The magnetic order is undecided, since the lowest states are too close to rank with confidence."]}, "run_times": {"relaxation_and_ground_state": ["The learned potential PET-MAD, first guess at the structure, which DFT may not use (12 atoms): 12 s on 4 vCPUs (AMD EPYC).", "Our DFT code, r²SCAN single point, 7 runs (12 atoms): from 11 s (200 k-points, light settings) to 20 s (216 k-points, spin-polarised, light settings) on 4 vCPUs (AMD EPYC), summing to 1.9 min.", "Our DFT code, r²SCAN single point, 7 runs (spin-polarised): from 12 s (24 atoms, 120 k-points, light settings) to 35 s (24 atoms, 320 k-points) on 16 vCPUs (AMD EPYC), summing to 2.1 min.", "Our DFT code, r²SCAN relaxation, 3 runs (spin-polarised): from 12 s (12 atoms, 300 k-points, 2 steps) to 37 s (24 atoms, 320 k-points, 4 steps) on 16 vCPUs (AMD EPYC), summing to 64 s.", "Our DFT code, r²SCAN single point with band energies (24 atoms, 320 k-points, bands at 254 k-points, spin-polarised): 56 s on 16 vCPUs (AMD EPYC).", "Our DFT code, r²SCAN single point with density of states (24 atoms, 90 k-points, 720-point k-mesh for the density of states, spin-polarised): 58 s on 16 vCPUs (AMD EPYC).", "Our DFT code, r²SCAN+SOC single point with density of states (24 atoms, 90 k-points, 720-point k-mesh for the density of states): 11 min on 16 vCPUs (AMD EPYC).", "Together these used 4.4 vCPU-hours."]}}